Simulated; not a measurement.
{"material": "amorphous Si₆₁Ca₂₀Al₁₀Na₉ oxide", "family": "silicate glasses and oxynitrides", "design": {"base": "Si", "second": "Na", "second_percent": 9, "third": "Ca", "third_percent": 20, "fourth": "Al", "fourth_percent": 10, "nitrogen": 0}, "nominal_atomic_percent": {"Al": 3.82, "Ca": 7.65, "Na": 3.44, "O": 61.76, "Si": 23.33}, "method": "One cell of this glass, which learned potentials quenched from the melt and DFT then relaxed. One cell's values scatter about the glass's. Springs kept the hot anions from pairing. So fast a quench leaves more disorder than a real glass has, and the composition may really crystallise or unmix. VASP then calculated the cells in r²SCAN+rVV10 at one k-point, without spin. A cell counts as relaxed if no force is over 0.15 eV/Å. A learned potential proposes how the ions follow a strain or a field, and directions in which it slides are pinned. That can leave one cell's modulus a fifth too high. The moduli are Voigt's averages, an upper bound. Neighbours are counted within 1.32 times the cation's usual distance to its three nearest anions, and their means are over the cations. The mean bond length averages each kind of bond's median. The formation energy is from the elements' crystals and molecules, whose runs had their own cutoff and k-meshes, with no correction. The electrons' responses are plain r²SCAN's. The spectrum is of independent electrons on a finer mesh, with the empty bands raised by HSE06's shift. Tauc's line is fitted where α is 30,000 to 200,000 per cm, and no gap is given where it ends well below the cells' lowest transitions. The index is at 633 nm, from ε∞ in a finite field, with that spectrum's dispersion.", "check_against_measurements": {"summary": "Against measurements on dense films and bulk glasses of oxides and oxynitrides, this method's mean error, and its root-mean-square error in a change, were: density 1% low and 5% (45 cases); Young's modulus 18% low and 21% (29 cases); index 1% high and 3% (34 cases); dielectric constant κ 3% low and 37% (76 cases); Tauc gap 13% low and 23% (31 cases, and 1 with no value). Over amorphous materials of all sorts, they were 1% high and 2% for 50 bond lengths, and 1% high and 13% for 53 coordination numbers. No formation energy or thermal conductivity was compared.", "properties": {"density": {"bar": "met", "least_change_taken_as_resolved": "12%"}, "Young's modulus": {"bar": "missed, with an error in a change of 21% (23% among films), against a bar of 11% and 64% for predicting no change", "least_change_taken_as_resolved": "26%"}, "refractive index": {"bar": "missed, with an error in a change of 4.1% among films, against a bar of 3.5% and 19% for predicting no change", "least_change_taken_as_resolved": "7%"}, "dielectric constant κ": {"bar": "missed, with an error in a change of 37% (45% among films), against a bar of 15% and 90% for predicting no change", "least_change_taken_as_resolved": "57%"}, "Tauc gap": {"bar": "missed, with an error in a change of 23%, against a bar of 9% and 39% for predicting no change", "least_change_taken_as_resolved": "26%"}, "mean bond length": {"bar": "missed, with an error in a change of 2.7% among films, against a bar of 2% and 22% for predicting no change", "least_change_taken_as_resolved": "4%"}, "mean coordination number": {"bar": "missed, with an error in a change of 13% (15% among films), against a bar of 10% and 69% for predicting no change", "least_change_taken_as_resolved": "17%"}}}, "atoms_in_the_cell": {"Al": 4, "Ca": 7, "Na": 4, "O": 61, "Si": 23}, "density_g_per_cm3": 2.642, "youngs_modulus_gpa": 74.645, "mean_coordination": 4.579, "mean_bond_length_angstrom": 1.929, "formation_energy_ev_per_atom": -3.042, "bulk_modulus_gpa": 58.729, "shear_modulus_gpa": 28.974, "failures": [], "structure_from_the_learned_potential": {"cubic_cell_side_angstrom": 10.995, "positions_angstrom": {"Al": [[8.734, 6.376, 7.698], [3.529, 7.184, 7.713], [8.056, 6.134, 2.001], [3.117, 4.707, 2.551]], "Ca": [[3.109, 1.8, 4.611], [9.509, 9.639, 7.37], [1.459, 6.388, 4.716], [5.608, 6.168, 4.627], [1.615, 6.237, 0.499], [1.078, 0.124, 9.943], [2.312, 9.525, 5.368]], "Na": [[10.156, 3.524, 10.428], [6.654, 0.488, 8.119], [3.179, 4.686, 6.197], [5.147, 9.705, 2.431]], "O": [[5.91, 1.705, 6.333], [7.723, 0.805, 0.34], [5.486, 1.538, 10.2], [10.284, 7.201, 7.573], [5.797, 5.144, 10.211], [8.035, 2.338, 4.958], [3.172, 5.538, 8.295], [5.251, 7.243, 7.187], [4.43, 10.013, 10.933], [1.194, 6.751, 9.269], [10.34, 9.347, 3.141], [1.426, 1.94, 7.956], [8.592, 5.56, 6.182], [2.684, 0.891, 0.623], [8.213, 5.323, 8.974], [3.927, 2.715, 7.55], [6.023, 8.436, 4.197], [0.055, 7.863, 1.171], [0.836, 4.546, 7.607], [7.644, 3.189, 10.291], [1.655, 3.143, 5.561], [10.338, 2.987, 2.468], [5.549, 2.106, 3.823], [0.041, 9.507, 5.691], [2.595, 7.51, 6.294], [1.702, 8.127, 3.317], [3.486, 8.273, 9.104], [1.26, 4.906, 2.373], [9.584, 0.616, 2.139], [0.302, 9.317, 8.843], [5.966, 9.107, 9.051], [5.283, 4.254, 5.826], [5.103, 7.544, 0.101], [6.754, 10.992, 4.407], [4.923, 0.862, 1.48], [10.294, 1.221, 4.601], [6.368, 3.565, 8.152], [8.49, 9.18, 5.104], [1.309, 10.031, 1.465], [3.778, 5.528, 1.092], [6.286, 2.934, 1.412], [7.946, 6.022, 3.748], [8.737, 0.612, 6.831], [9.786, 7.503, 10.034], [10.143, 7.243, 4.678], [6.374, 9.626, 6.574], [9.624, 5.292, 1.659], [10.367, 4.881, 4.222], [10.188, 2.785, 6.665], [3.331, 0.702, 9.264], [9.459, 9.825, 0.218], [8.342, 7.69, 1.294], [3.157, 10.833, 3.298], [7.815, 7.87, 7.723], [3.688, 3.041, 2.471], [6.357, 5.81, 1.698], [1.409, 4.431, 10.208], [10.296, 1.24, 10.63], [1.171, 1.287, 2.821], [3.453, 5.52, 4.012], [3.055, 0.425, 6.515]], "Si": [[6.767, 2.081, 0.099], [6.877, 9.482, 5.008], [6.305, 8.368, 7.627], [1.692, 5.19, 8.844], [2.207, 0.267, 2.082], [0.771, 3.067, 6.884], [10.565, 1.504, 3.042], [9.564, 8.233, 0.461], [9.185, 5.902, 4.762], [0.661, 8.822, 2.355], [6.987, 4.399, 9.383], [9.306, 1.702, 5.827], [6.639, 1.534, 4.886], [10.662, 4.539, 2.644], [4.186, 0.648, 10.848], [5.09, 2.259, 2.272], [10.019, 8.874, 4.652], [10.972, 7.755, 8.909], [9.3, 0.417, 0.555], [4.71, 8.703, 10.026], [5.395, 3.167, 6.947], [5.268, 5.967, 0.53], [3.003, 1.386, 7.8]]}}, "structure_relaxed_by_dft": {"cubic_cell_side_angstrom": 10.973, "positions_angstrom": {"Al": [[8.73, 6.376, 7.693], [3.535, 7.16, 7.706], [8.025, 6.119, 1.996], [3.093, 4.685, 2.541]], "Ca": [[3.114, 1.792, 4.609], [9.509, 9.629, 7.355], [1.451, 6.361, 4.708], [5.593, 6.145, 4.567], [1.607, 6.227, 0.503], [1.076, 0.139, 9.923], [2.329, 9.481, 5.369]], "Na": [[10.136, 3.514, 10.403], [6.652, 0.505, 8.136], [3.176, 4.698, 6.176], [5.142, 9.681, 2.404]], "O": [[5.901, 1.7, 6.334], [7.695, 0.794, 0.324], [5.466, 1.554, 10.176], [10.288, 7.185, 7.544], [5.776, 5.134, 10.193], [8.019, 2.359, 4.956], [3.194, 5.515, 8.293], [5.256, 7.226, 7.2], [4.401, 9.999, 10.923], [1.21, 6.731, 9.256], [10.323, 9.337, 3.13], [1.42, 1.932, 7.931], [8.583, 5.547, 6.186], [2.675, 0.921, 0.622], [8.2, 5.327, 8.967], [3.911, 2.719, 7.523], [6.0, 8.422, 4.188], [0.048, 7.842, 1.166], [0.856, 4.545, 7.586], [7.638, 3.189, 10.275], [1.66, 3.14, 5.538], [10.296, 2.969, 2.462], [5.538, 2.109, 3.821], [0.055, 9.486, 5.678], [2.594, 7.46, 6.286], [1.703, 8.099, 3.308], [3.475, 8.267, 9.079], [1.249, 4.886, 2.363], [9.535, 0.598, 2.142], [0.322, 9.302, 8.828], [5.961, 9.103, 9.05], [5.278, 4.253, 5.804], [5.075, 7.531, 0.11], [6.758, 0.005, 4.397], [4.92, 0.861, 1.475], [10.26, 1.209, 4.603], [6.357, 3.561, 8.141], [8.475, 9.159, 5.101], [1.321, 10.005, 1.446], [3.755, 5.501, 1.081], [6.277, 2.94, 1.415], [7.925, 5.999, 3.742], [8.712, 0.623, 6.835], [9.777, 7.48, 9.998], [10.12, 7.226, 4.657], [6.354, 9.617, 6.564], [9.595, 5.281, 1.654], [10.344, 4.859, 4.218], [10.167, 2.797, 6.657], [3.327, 0.702, 9.242], [9.434, 9.799, 0.205], [8.311, 7.666, 1.276], [3.16, 10.816, 3.288], [7.821, 7.874, 7.712], [3.669, 3.026, 2.47], [6.323, 5.798, 1.712], [1.409, 4.412, 10.201], [10.274, 1.24, 10.615], [1.149, 1.268, 2.815], [3.437, 5.509, 3.994], [3.051, 0.413, 6.496]], "Si": [[6.753, 2.082, 0.1], [6.863, 9.468, 4.999], [6.304, 8.363, 7.625], [1.71, 5.169, 8.835], [2.205, 0.272, 2.072], [0.776, 3.067, 6.864], [10.523, 1.487, 3.04], [9.54, 8.207, 0.446], [9.164, 5.883, 4.758], [0.665, 8.803, 2.344], [6.975, 4.397, 9.369], [9.282, 1.714, 5.826], [6.628, 1.54, 4.883], [10.632, 4.518, 2.636], [4.174, 0.659, 10.824], [5.08, 2.257, 2.272], [10.003, 8.857, 4.64], [0.0, 7.738, 8.884], [9.27, 0.41, 0.552], [4.694, 8.696, 10.013], [5.386, 3.169, 6.933], [5.242, 5.954, 0.533], [2.998, 1.38, 7.78]]}}, "run_times": ["melt and quench on the learned potential PET-MAD-S 1.6 (with VASP's single points, to correct its pressure), 6 runs (99 to 104 atoms): 6,769 to 11,620 s each on 4 vCPUs (AMD EPYC).", "r²SCAN+rVV10 relaxation in VASP, 6 runs (99 to 104 atoms): 581 to 1,749 s each on 16 vCPUs (AMD EPYC, Intel Xeon).", "r²SCAN response to a field in VASP, 4 runs (99 to 104 atoms): 875 to 2,484 s each on 16 vCPUs (AMD EPYC, Intel Xeon).", "r²SCAN+rVV10 force constants in VASP, 4 runs (99 to 104 atoms): 880 to 1,234 s each on 16 vCPUs (AMD EPYC, Intel Xeon).", "r²SCAN+rVV10 elastic constants in VASP, 6 runs (99 to 104 atoms): 1,283 to 2,035 s each on 16 vCPUs (AMD EPYC, Intel Xeon).", "HSE06 levels in VASP, 4 runs (99 to 104 atoms): 129 to 260 s each on 16 vCPUs (AMD EPYC, Intel Xeon).", "r²SCAN optical spectrum in VASP, 4 runs (99 to 104 atoms): 401 to 573 s each on 16 vCPUs (AMD EPYC, Intel Xeon)."]}